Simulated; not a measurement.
{"subject": "Diffusion of one Ru adatom on Cu(111) with a quarter monolayer of O", "series": ["Adatoms on Cu(111) with a quarter monolayer of O, in which the adatom changes", "Ru adatoms on Cu(111), with a quarter monolayer of an adsorbate, in which the adsorbate changes"], "substrate": "The cell has Cu₆₄O₄ and one adatom, in 10.07 × 10.07 Å at 60°, and is 22.9 Å high. It was cut from the fcc crystal (a = 3.561 Å in r²SCAN+rVV10), with close-packed rows along x, and its lowest 32 atoms are held. The added element's arrangement is a chosen model, p(2×2) and begun in the fcc hollows, and wasn't compared with others, such as mixed, clustered or misfitted ones. The clean slab was relaxed in each semilocal method, also from one random shake, which found nothing lower by over 0.02 eV. No other reconstruction was tried, whatever the real face does.", "method": {"r²SCAN+rVV10": "Plane-wave PAW in the DFT code, with a cutoff of 570 eV (the middle of a smooth one), 3 × 3 k-points centred on Γ, Gaussian smearing of 0.15 eV extrapolated to zero, and a dipole correction. Spin is collinear, with a free moment. Each site and saddle is converged to 0.03 eV/Å on DFT's own forces, and each saddle's DFT curvature along its path is negative or nearly zero, unless a doubt says otherwise. Forces had an SCF tolerance of 1e-6 eV an atom, which is looser than the default. Each energy had the default, and the program's search for lower electronic states.", "PBEsol": "Converged in the same way at its own lattice constant (+0.1%), with a cutoff of 510 eV. Its points began at r²SCAN+rVV10's, and it had no search of its own for other sites or paths.", "RPBE": "Converged in the same way at its own lattice constant (+3.2%), with a cutoff of 510 eV. r²SCAN+rVV10's points didn't give its barriers, so it had a search of its own, from those paths.", "search": "The learned potential PET-MAD-S v1.6.0 and then PET-OMAD-S v1.0.0, corrected to this case's 44 r²SCAN+rVV10 points, proposed the structures. From 9 unlike places it found 3 sites and traced 5 paths between sites. Exchange with the surface's atoms isn't covered. Every energy here is DFT's, but which sites a saddle joins, and the stability of each point in other directions, rest on that corrected potential.", "left_out": "The energies have no zero-point or thermal part, and no spin–orbit coupling. The cell is neutral, and the surface has no defects but those named."}, "known_errors": ["No measurement on a strained, capped, alloyed or partly covered metal was compared. Against 87 measured barriers on flat faces, mostly of metals, r²SCAN+rVV10's median error is 26% (0.08 eV), more often too high than too low, which misses our mark of 20%. Between cases that share an adatom or a substrate and differ by over 0.1 eV, it has the right order in 169 of 186 pairs, with a mean error of 47% of the mean difference. The measurements have errors too, and those of different laboratories sometimes differ severalfold. On the 67 that all three have, the median errors are 25% in r²SCAN+rVV10, 26% in PBEsol and 19% in RPBE.", "Against 26 measured adsorption energies of metal atoms, nearly all on metals, r²SCAN+rVV10's median error is 26% (0.53 eV; always guessing the measured median gives 15%), and it binds too strongly in 21. That misses our mark of 10%.", "A harder search from other starts, begun on another potential, was made for 24 random cases of this sort. It changed none of 31 barriers by over 0.03 eV, and 2 more had a value in only one of the searches. Rearranged structures are only met by chance, and it met one over 0.1 eV below the usual search's lowest in 1 of those cases. In one its lowest site was 1.6 eV (20%) higher.", "In 15 random cases on flat metals, two more layers with a finer k-mesh and more vacuum changed barriers by a mean of 0.01 eV (2% of their mean size) and at most 0.03 eV, and adsorption energies by a mean of 0.04 eV (1% or less of their mean size) and at most 0.14 eV. In 1 case the larger cell gave no barrier. In one more the two cells' lowest sites were unlike structures, 2.8 eV apart.", "In 11 random cases on flat metals, a wider cell changed barriers by a mean of 0.01 eV (3% of their mean size) and at most 0.07 eV, and adsorption energies by a mean of 0.04 eV (1% of their mean size) and at most 0.11 eV. In one more the two cells' lowest sites were unlike structures, 1.1 eV apart."], "meanings": "An adsorption energy is from the clean slab and the free atom, and is negative where the atom binds. A barrier for hopping is the highest saddle on the lowest route that was found from the adatom's lowest site to a copy of it, less that site's energy. A structure counts as rearranged, and not as a site, if an atom of the slab has left its place, or if the adatom lies over 2 Å below where it would touch the slab from above (by covalent radii). The capping O isn't counted in that height, so a site may lie between the caps or under them. At a site the O may have moved to the next hollow, but not off the slab.", "doubts": ["Some of these results are doubtful; see the notes after them."], "energies_eV": {"barrier for hopping, in the easiest direction": {"r²SCAN+rVV10": 1.304, "PBEsol": 1.648}, "adsorption energy": {"r²SCAN+rVV10": -5.045, "PBEsol": -6.038}, "adsorption energy in the rearranged structure": {"r²SCAN+rVV10": -5.083}}, "not_found": ["The barrier for hopping in the easiest direction isn't given in RPBE, as RPBE's lowest route runs below the site from which it starts, by a DFT point on its path, so the atom may be trapped on the way. That route's top lies 0.30 eV above the site.", "The adsorption energy isn't given in RPBE. Near r²SCAN+rVV10's site it converged to -5.19 eV, in a structure that its search didn't count as a site, and the lowest one that it did count has -3.46 eV."], "agreement_between_methods": ["The barrier for hopping spans 0.344 eV among these 2 methods, or 23% of their mean size.", "The adsorption energy spans 0.993 eV among these 2 methods, or 18% of their mean size.", "They agree on the sign of each energy that more than one of them gives."], "rates_per_second": {"about": "At 25, 100, 250 and 400 °C, for crossing one copy of that saddle from the site that its barrier counts from, by transition-state theory with no tunnelling or recrossing. Every method takes r²SCAN+rVV10's prefactors, which treat the adatom alone, on a held slab, as a quantum harmonic oscillator. The prefactors haven't been checked against measurements, and an error of 0.1 eV in a barrier changes a rate 49-fold at 25 °C and 5.6-fold at 400 °C.", "hopping, in the easiest direction": {"prefactor": "1.5e13, 1.4e13, 1.4e13, 1.4e13 (from vibrations of 5.3, 9.0 and 9.0 THz at the site, and 4.8 and 6.7 THz across the saddle)", "r²SCAN+rVV10": "1.4e-9, 3.5e-5, 3.8e0, 2.4e3", "PBEsol": "2.1e-15, 8.0e-10, 1.8e-3, 6.2e0", "fastest_over_slowest": "6.5e5, 4.4e4, 2.1e3, 3.8e2"}}, "routes_in_r²SCAN+rVV10": {"barrier for hopping, in the easiest direction": "Routes of this height span the whole plane. On the corrected potential one of them has 5 moves, of 2.0, 0.6, 0.6, 0.6 and 2.0 Å, and advances by (5.0, 0.0) Å."}, "sites_and_saddles_in_r²SCAN+rVV10": {"lowest site": {"nearest_neighbours_A": "3 O at 1.81, 1 Cu at 2.32", "height_over_the_clean_slab's_outermost_atom_A": 0.73, "most_displaced_atom_of_the_slab": "O, by 1.28 Å, with its neighbours 1 Ru at 1.81 Å", "adatom's_Bader_charge_e": 1.41, "adatom's_Hirshfeld_moment_muB": 1.05, "cell's_moment_muB": 1.68, "change_in_the_work_function_eV": -0.48, "atoms_around_the_adatom_A": "Ru 0.00 0.00 0.00; O 0.00 1.81 -0.08; O 1.57 -0.90 -0.08; O -1.57 -0.91 -0.08; Cu 0.00 0.00 -2.32; Cu -1.23 2.20 -1.77; Cu 1.23 2.20 -1.77; Cu 2.52 -0.04 -1.77; Cu 1.29 -2.16 -1.77; Cu -2.52 -0.04 -1.77; Cu -1.29 -2.16 -1.77"}, "saddle of the hop": {"energy_over_the_lowest_site_eV": 1.304, "nearest_neighbours_A": "1 O at 1.84, 1 Cu at 2.37, 2 Cu at 2.61", "height_over_the_clean_slab's_outermost_atom_A": 0.81, "most_displaced_atom_of_the_slab": "O, by 1.40 Å, with its neighbours 1 Ru at 1.84 Å", "adatom's_Bader_charge_e": 0.5, "adatom's_Hirshfeld_moment_muB": 2.16, "cell's_moment_muB": 2.53, "change_in_the_work_function_eV": -0.84, "adatom's_rough_share_of_the_motion_along_the_path": 0.84, "atoms_around_the_adatom_A": "Ru 0.00 0.00 0.00; O -0.01 -1.78 -0.48; Cu -0.01 1.09 -2.11; Cu 1.30 -1.14 -1.95; Cu -1.31 -1.14 -1.95; Cu 2.46 1.01 -1.96; Cu -2.47 1.01 -1.96; Cu 0.00 -3.31 -1.94; Cu 1.21 3.18 -1.87; Cu -1.22 3.18 -1.87"}, "rearranged structure": {"energy_over_the_lowest_site_eV": -0.037, "nearest_neighbours_A": "1 O at 1.67, 1 O at 1.74, 1 Cu at 2.43, 1 Cu at 2.45", "height_over_the_clean_slab's_outermost_atom_A": 0.82, "most_displaced_atom_of_the_slab": "O, by 2.12 Å, with its neighbours 1 Ru at 1.67 Å", "adatom's_Bader_charge_e": 1.08, "adatom's_Hirshfeld_moment_muB": 0.0, "change_in_the_work_function_eV": 0.01, "atoms_around_the_adatom_A": "Ru 0.00 0.00 0.00; O 0.03 -1.41 0.89; O 0.04 1.73 0.13; Cu -1.26 -0.24 -2.05; Cu 1.34 -0.21 -2.05; Cu 0.09 2.02 -1.85; Cu 0.04 -2.33 -1.93; Cu -2.41 1.95 -1.92; Cu 2.58 2.01 -2.02; Cu -2.45 -2.39 -2.00; Cu 2.54 -2.39 -1.90; Cu 0.06 -0.92 -4.05"}}, "in_the_other_searches": {"RPBE": {"lowest site": {"nearest_neighbours_A": "1 O at 1.75, 2 Cu at 2.46, 1 Cu at 2.66", "size_of_the_adatom's_moment_muB": 1.64}, "saddle of the easiest hop": {"nearest_neighbours_A": "1 O at 1.80, 1 Cu at 2.39, 1 Cu at 2.74, 1 Cu at 2.75", "size_of_the_adatom's_moment_muB": 1.8}}}, "clean_surface": {"work_function_eV": {"r²SCAN+rVV10": 5.8, "PBEsol": 5.77, "RPBE": 5.54}, "top_layer's_d_band_centre_from_the_Fermi_level_eV": {"r²SCAN+rVV10": {"Cu": -2.84}}}, "free_atom": {"moment_muB": {"r²SCAN+rVV10": 4.0, "PBEsol": 4.0, "RPBE": 4.0}}, "notes_on_the_results": {"doubts": ["The search met a structure in which the atom has gone beneath the surface, or displaced or reacted with its atoms, and which is 0.04 eV lower in r²SCAN+rVV10 and 1.73 eV lower in RPBE. So any barriers are those of a metastable adatom, and the barrier to that structure, which wasn't calculated, may be lower."]}, "run_times": ["r²SCAN+rVV10 relaxation of a bulk metal in the DFT code (1 atoms): 8 s on 8 vCPUs (AMD EPYC).", "r²SCAN+rVV10 relaxation of a clean slab (68 atoms): 460 s on 16 vCPUs (AMD EPYC).", "search for sites and paths on the learned potential PET-MAD-S v1.6.0 (69 atoms): 484 s on 8 vCPUs (Intel Xeon).", "r²SCAN+rVV10 single points that steer the search in the DFT code, 10 runs (69 atoms): 219 to 1,113 s each on 16 vCPUs (AMD EPYC, AMD EPYC 9755, Intel Xeon).", "search for sites and paths on the learned potential PET-OMAD-S v1.0.0, corrected to the DFT points so far, 5 runs (69 atoms): 201 to 554 s each on 8 vCPUs (AMD EPYC, Intel Xeon).", "r²SCAN+rVV10 points that settle a minimum, and its search for lower states, in the DFT code, 2 runs (69 atoms): 1,172 to 2,335 s each on 16 vCPUs (AMD EPYC 9755, Intel Xeon).", "r²SCAN+rVV10 points that settle a saddle, and its search for lower states, in the DFT code, 5 runs (69 atoms): 1,098 to 2,440 s each on 16 vCPUs (AMD EPYC, AMD EPYC 9755, Intel Xeon).", "r²SCAN+rVV10 single point of a clean slab, with the search for lower states, in the DFT code (68 atoms): 408 s on 16 vCPUs (AMD EPYC).", "r²SCAN+rVV10 states of a free atom in the DFT code (1 atoms): 60 s on 8 vCPUs (AMD EPYC).", "r²SCAN+rVV10 single points for the adatom's vibrations in the DFT code, 2 runs (69 atoms): 689 to 806 s each on 16 vCPUs (AMD EPYC).", "PBEsol relaxation of a bulk metal in the DFT code (1 atoms): 7 s on 8 vCPUs (AMD EPYC).", "PBEsol relaxation of a clean slab, 2 runs (68 atoms): 26 to 278 s each on 16 vCPUs (AMD EPYC).", "PBEsol single point of a clean slab, with the search for lower states, in the DFT code (68 atoms): 257 s on 16 vCPUs (AMD EPYC).", "PBEsol states of a free atom in the DFT code (1 atoms): 14 s on 8 vCPUs (AMD EPYC).", "PBEsol points that settle a minimum, and its search for lower states, in the DFT code (69 atoms): 978 s on 16 vCPUs (AMD EPYC 9755).", "PBEsol points that settle a saddle, and its search for lower states, in the DFT code, 3 runs (69 atoms): 339 to 1,535 s each on 16 vCPUs (AMD EPYC, AMD EPYC 9755, Intel Xeon).", "RPBE relaxation of a bulk metal in the DFT code (1 atoms): 6 s on 8 vCPUs (AMD EPYC).", "RPBE relaxation of a clean slab, 2 runs (68 atoms): 30 to 302 s each on 16 vCPUs (AMD EPYC).", "RPBE single point of a clean slab, with the search for lower states, in the DFT code (68 atoms): 376 s on 16 vCPUs (AMD EPYC).", "RPBE states of a free atom in the DFT code (1 atoms): 18 s on 8 vCPUs (AMD EPYC).", "RPBE points that settle a minimum, and its search for lower states, in the DFT code, 3 runs (69 atoms): 599 to 1,298 s each on 16 vCPUs (AMD EPYC, Intel Xeon).", "RPBE points that settle a saddle, and its search for lower states, in the DFT code, 4 runs (69 atoms): 199 to 7,164 s each on 16 vCPUs (AMD EPYC, Intel Xeon).", "search for sites and paths on the learned potential PET-OMat-S v1.0.0, corrected to the DFT points so far, 3 runs (69 atoms): 108 to 244 s each on 8 vCPUs (AMD EPYC).", "RPBE single points that steer the search in the DFT code, 3 runs (69 atoms): 82 to 388 s each on 16 vCPUs (AMD EPYC, Intel Xeon)."]}